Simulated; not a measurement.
{"formula": "Na6CaI8", "space_group": "Fm-3m", "property": "refractive index and optical absorption", "method": {"name": "r²SCAN+rVV10 by independent particles, moved to HSE06's gap, without excitons, local fields, phonons or spin–orbit coupling", "program": "dft", "known_error": "In our tests on 54 crystals with direct gaps over 1.2 eV, it missed the refractive index measured below the gap by 3% on average, while Abbe numbers were about a quarter too high, and absorption near the edge was often only half the measured."}, "notes": ["The onsets rest on HSE06's gap, which is too narrow in such halides, and leave out excitons, which lower a real edge and so take back part of that error. In our tests on five, that gap lay from 1.5 eV under the measured edge of absorption to 0.3 above it.", "The remaining notes are on the crystal's structure and ground state.", "The gap of a halide in r²SCAN+rVV10 is typically 25 to 35% too narrow, by our tests.", "With spin–orbit coupling a gap in r²SCAN+rVV10 is usually too narrow, so it needn't be nearer the real one than the gap without."], "caution": "Some of these results are doubtful; see the notes after them.", "values": {"refractive_index_at_long_wavelengths": 1.86, "electronic_permittivity": 3.47, "refractive_index_at_589_nm": 1.91, "abbe_number": 25, "onset_of_direct_absorption_at_1_per_μm_eV": 4.89, "onset_above_band_gap_eV": 0.02, "onset_of_direct_absorption_at_10_per_μm_eV": 5.45, "direct_absorption_at_589_nm_per_μm": 0, "efficiency_of_an_ideal_solar_cell_0.5_μm_thick_by_direct_absorption_percent": 0.0}, "structure": {"cell": {"a": 12.767}, "sites": [["Na", "24d", 0, 0.25, 0.25], ["Ca", "4a", 0, 0, 0], ["I", "8c", 0.25, 0.25, 0.25], ["I", "24e", 0.2459, 0, 0]], "relaxed_in": "r²SCAN+rVV10", "starting_structure": "a calculated one from the Alexandria database"}, "ground_state": {"method": "r²SCAN+rVV10", "program": "dft", "energy_above_hull_meV_per_atom": 1, "magnetic_order": "none"}, "notes_on_the_results": {"notes": ["Every transition is moved up by 0.32 eV, which makes the least direct gap 4.88 eV, as in HSE06. That is also its band gap.", "The transition across r²SCAN+rVV10's least direct gap, at Γ, is allowed: its Kane energy 2|p|²/m is 10.85 eV, as a mean over polarisations. That is summed over the 3 transitions within about 0.03 eV of the lowest.", "Up to 12 eV, the mean ε₂, smoothed by 0.1 eV, has peaks of 8.1 at 7.4 eV and 5.8 at 8.8 eV.", "Spin–orbit coupling, which is left out, narrows the least direct gap by 0.37 eV, and may move the onsets by as much."]}, "run_times": {"this_property": ["HSE06 single point with band energies (15 atoms, 2×2×2 k-mesh, bands at 1 k-point): 14 s on 16 vCPUs (AMD EPYC).", "r²SCAN+rVV10 single point with independent-particle optics (15 atoms, 3×3×3 k-mesh, 194 bands, k·p interpolation between the k-points): 96 s on 4 vCPUs (Intel Xeon).", "r²SCAN+rVV10 single point with independent-particle optics (15 atoms, 3×3×3 k-mesh, 1 k-point for the optics, 53 empty bands): 48 s on 4 vCPUs (Intel Xeon).", "Together these used 13 vCPU-minutes."]}}